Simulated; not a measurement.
{"formula": "Zn3P2S8", "space_group": "P-4n2", "property": "the band gap in the modified Becke–Johnson potential, a semilocal stand-in for a hybrid", "method": {"name": "the mBJ potential, starting from the crystal as relaxed in r²SCAN", "program": "VASP 6.6.1", "run_in": "mBJ", "in_general": "Tran and Blaha's potential (2009) is made for gaps. It is self-consistent on the ground state's structure and magnetic order, without spin–orbit coupling. In our tests against measured gaps, it erred by 0.2 eV without bias for 29 common s–p semiconductors, where r²SCAN was 0.55 too low. mBJ averaged 0.7 too low for wide-gap insulators, 0.4 for empty d shells and 1.3 for copper(I). Open d shells can be far off. VASP gives the potential and its levels, and our own scripts find the band edges.", "caveats": ["The authors of mBJ fitted its two parameters to the measured band gaps of 23 solids, and this crystal may have been among them."]}, "structure": {"cell": {"a": 7.833, "c": 9.096}, "sites": [["Zn", "2a", 0, 0, 0], ["Zn", "4h", 0, 0.5, 0.0154], ["P", "4f", 0.2423, 0.2577, 0.25], ["S", "8i", 0.0235, 0.7485, 0.8622], ["S", "8i", 0.0312, 0.237, 0.3749]], "relaxed_in": "r²SCAN", "starting_structure": "a measured one from the Crystallography Open Database"}, "values": {"band_gap_in_mBJ_in_eV": 3.15, "excess_of_the_least_direct_gap_over_the_band_gap_in_mBJ_in_eV": 0}, "notes_on_the_results": {"notes": ["Band gap in mBJ, by VASP, on the structure that r²SCAN gave: 3.15 eV, direct, at Γ.", "The potential's strength c, which follows from the cell's mean of |∇ρ|/ρ, is 1.27. Becke and Johnson's own potential has c = 1.", "Band gap in r²SCAN itself, by our DFT code in the ground state: 2.72 eV, direct, at Γ."]}, "run_times": {"this_calculation": ["VASP, mBJ ground state and band-edge search (26 atoms, 3×3×3 k-mesh): 4.9 min on 16 vCPUs (Intel Xeon)."]}}